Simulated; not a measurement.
{"formula": "HfS2I2", "space_group": "C2/m", "property": "band gap", "method": {"name": "HSE06, without phonons or spin–orbit coupling, but for the values that name the coupling", "program": "dft", "known_error": "In our tests on 150 semiconductors to which it gave 1 to 4 eV, HSE06 missed the measured gap by 0.3 eV on average, and was up to about 1 eV too narrow in ionic ones."}, "notes": ["HSE06's band edges were sought on its k-mesh, at points where the ground state's bands lie at or near their edges, and where its own levels pointed to a narrower gap. So a place that symmetry doesn't fix is usually taken from those bands, and is only rough.", "The change that spin–orbit coupling makes to the gap is from HSE06 made self-consistent with it.", "In our tests on 16 gaps under 4 eV, HSE06 with the coupling was 0.2 eV narrower than measured on average, and it can be 1 eV narrower in an ionic crystal.", "Coordinates of k are in the reciprocal axes of the conventional cell."], "values": {"band_gap_eV": 2.4, "gap_type": "indirect, but nearly direct", "valence_top_at": "near k = (0.37, 0, −0.43)", "conduction_bottom_at": "near k = (0.44, 0, −0.62)", "least_direct_gap_eV": 2.43, "least_direct_gap_at": "near k = (0.41, 0, −0.51)", "band_gap_with_spin_orbit_eV": 2.18, "gap_type_with_spin_orbit": "indirect", "least_direct_gap_with_spin_orbit_eV": 2.28}, "structure": {"cell": {"a": 7.249, "b": 12.256, "c": 7.45, "beta": 110.29}, "sites": [["Hf", "4g", 0, 0.1356, 0], ["S", "4i", 0.1194, 0, 0.2854], ["S", "4i", 0.2884, 0, 0.111], ["I", "8j", 0.2598, 0.2996, 0.2438]], "relaxed_in": "r²SCAN+rVV10", "starting_structure": "a calculated one, made by putting other elements into a structure from the Materials Project or the Crystallography Open Database and relaxing it with the learned potential PET-OMat"}, "ground_state": {"method": "r²SCAN+rVV10", "program": "dft", "energy_above_hull_meV_per_atom": 37, "band_gap_eV": 1.79, "band_gap_with_spin_orbit_eV": 1.64, "magnetic_order": "none"}, "notes_on_the_results": {"notes": ["At their nearest, the two edges' k-points lie 0.16 Å⁻¹ apart."]}, "run_times": {"this_property": ["HSE06 single point with band energies, 2 runs (10 atoms): 23 s (18 k-points, bands at 5 k-points) and 45 s (36 k-points, bands at 6 k-points) on 16 vCPUs (Intel Xeon).", "HSE06+SOC single point with band energies (10 atoms, 18 k-points, bands at 5 k-points): 1.8 min on 32 vCPUs (Intel Xeon).", "Together these used 77 vCPU-minutes."]}}